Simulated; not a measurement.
{"formula": "BaIn2O4", "space_group": "P2_1/c", "property": "relaxed structure and ground state", "method": {"name": "optB86b-vdW", "program": "VASP 6.6.1", "in_general": "The crystal is relaxed with density functional theory in VASP, a plane-wave PAW code, using optB86b-vdW, a nonlocal van der Waals functional, with spin. DFT starts from a learned potential's guess (PET-MAD or PET-OMat) where that lies near the starting structure, and from the starting structure too where the guess goes far. A few collinear magnetic orders are tried wherever a moment survives, and the relaxation keeps the starting symmetry unless such an order lowers it. All this is at 0 K, for perfectly ordered crystals, without zero-point energy, spin–orbit coupling or a Hubbard U. VASP gives the energies, forces and stresses, and our own optimiser moves the atoms and the cell, with the stress corrected for the finite cutoff."}, "structure": {"cell": {"a": 10.436, "b": 5.868, "c": 14.502, "beta": 109.85}, "sites": [["Ba", "4e", 0.0805, 0.2446, 0.4393], ["Ba", "4e", 0.2453, 0.7442, 0.3087], ["In", "4e", 0.0819, 0.2443, 0.1866], ["In", "4e", 0.2723, 0.748, 0.5693], ["In", "4e", 0.3788, 0.2449, 0.6923], ["In", "4e", 0.4442, 0.2455, 0.4453], ["O", "4e", 0.0098, 0.0237, 0.2709], ["O", "4e", 0.0908, 0.6905, 0.4459], ["O", "4e", 0.1879, 0.0425, 0.6133], ["O", "4e", 0.2151, 0.5079, 0.6552], ["O", "4e", 0.2818, 0.1978, 0.8166], ["O", "4e", 0.3661, 0.5775, 0.9784], ["O", "4e", 0.4188, 0.0541, 0.0654], ["O", "4e", 0.4627, 0.5969, 0.19]], "relaxed_in": "optB86b-vdW", "starting_structure": "a calculated one from the Materials Project", "before_relaxation": {"space_group": "P2_1/c", "cell": {"a": 10.577, "b": 5.93, "c": 14.674, "beta": 109.97}, "sites": [["Ba", "4e", 0.0797, 0.2437, 0.4388], ["Ba", "4e", 0.2447, 0.7424, 0.3093], ["In", "4e", 0.0822, 0.2426, 0.1863], ["In", "4e", 0.2733, 0.7492, 0.5704], ["In", "4e", 0.3788, 0.2457, 0.6939], ["In", "4e", 0.4443, 0.2461, 0.4468], ["O", "4e", 0.0093, 0.0172, 0.2682], ["O", "4e", 0.0907, 0.6934, 0.4469], ["O", "4e", 0.1883, 0.0432, 0.6146], ["O", "4e", 0.2167, 0.5073, 0.6556], ["O", "4e", 0.2835, 0.2016, 0.8177], ["O", "4e", 0.3674, 0.5788, 0.9798], ["O", "4e", 0.4186, 0.0523, 0.0652], ["O", "4e", 0.4602, 0.5962, 0.1917]]}}, "values": {"volume_Å3_per_atom": 14.92, "density_g_per_cm3": 6.85, "formation_energy_eV_per_atom": -2.059, "band_gap_eV": 1.33, "least_direct_gap_eV": 1.33, "magnetic_order": "none"}, "notes_on_the_results": {"notes": ["Relaxed BaIn₂O₄: space group P2_1/c, 56 atoms in the primitive cell, 14.92 Å³ per atom, 6.85 g/cm³", "Neighbours: Ba1 has 11 O at 2.62 to 3.41 Å [1 more O at 3.58 Å]. Ba2 has 9 O at 2.58 to 3.39 Å [1 more O at 3.54 Å]. In1 has 6 O at 2.09 to 2.31 Å [InO₆ octahedron, uneven bonds, angles 79 to 97°]. In2 has 6 O at 2.10 to 2.35 Å [InO₆ octahedron, uneven bonds, angles 78 to 105°]. In3 and In4 have 6 O at 2.08 to 2.62 Å. O1 has 2 In at 2.09 Å (162° apart) and 4 Ba (3 at 2.64 to 2.85 and 1 at 3.30 Å). O2 has 2 In at 2.14 and 2.17 Å (162° apart) and 4 Ba at 2.62 to 3.25 Å. O3 and O4 have 3 In at 2.10 to 2.27 Å and 3 Ba (1 at 2.59 to 2.67 and 2 at 3.13 to 3.34 Å). O5 has 3 In (1 at 2.08, 1 at 2.31 and 1 at 2.37 Å) and 2 Ba at 2.62 and 3.20 Å. O6 has 3 In (2 at 2.15 and 1 at 2.18 Å) and 2 Ba at 2.58 and 3.41 Å. O7 has 4 In (1 at 2.19, 2 at 2.34 and 1 at 2.35 Å). O8 has 4 In at 2.14 to 2.62 Å and 1 Ba at 3.39 Å. The shortest In–In distance is 3.04 Å and Ba–In 3.44 Å.", "Formation energy: −2.059 eV per atom, from bcc Ba (space group Im-3m), tetragonal In (space group I4/mmm) and O₂ molecules.", "Magnetism: no moments survive from a start with parallel spins.", "Band gap (optB86b-vdW): 1.33 eV, direct, at Γ."]}, "run_times": {"this_calculation": ["The learned potential PET-MAD, first guess at the structure, which DFT may not use (56 atoms): 16 s on 4 vCPUs (Intel Xeon).", "VASP, optB86b-vdW single point, 2 runs (56 atoms): 17 min (9 k-points, spin-polarised, light settings) and 54 min (30 k-points) on 32 vCPUs (AMD EPYC).", "The learned potential PET-OMat, finite-difference Hessian to precondition DFT's relaxation (56 atoms): 18 s on 4 vCPUs (AMD EPYC).", "VASP, optB86b-vdW relaxation (56 atoms, 9 k-points, 3 steps): 30 min on 32 vCPUs (AMD EPYC).", "VASP, optB86b-vdW single point with band energies (56 atoms, 12 k-points, bands at 55 k-points): 1.7 h on 32 vCPUs (AMD EPYC).", "Together these used 109 vCPU-hours."]}}